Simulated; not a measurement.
{"formula": "Cs2CdSnCl6", "space_group": "Fm-3m", "property": "spin–orbit splittings at the band edges", "method": {"name": "r²SCAN with spin–orbit coupling", "program": "dft", "known_error": "In our tests on 11 semiconductors with no atom heavier than tellurium, r²SCAN's split-off energies were typically 5% under the measured ones (in Carrier and Wei, arXiv:cond-mat/0403409), while its gaps are usually too narrow, and its spin splittings have had only one test against measurement (Sakano et al., arXiv:1205.3005)."}, "notes": ["The bands, and so the gap, were made self-consistent with spin–orbit coupling, with no atom moved.", "The crystal has an inversion, which with time reversal keeps every level twofold, so no band's spins are split.", "The remaining notes are on the crystal's structure and ground state.", "The gap of a halide in r²SCAN+rVV10 is typically 25 to 35% too narrow, by our tests."], "structure": {"cell": {"a": 10.741}, "sites": [["Cs", "8c", 0.25, 0.25, 0.25], ["Cd", "4a", 0, 0, 0], ["Sn", "4b", 0.5, 0.5, 0.5], ["Cl", "24e", 0.2427, 0, 0]], "relaxed_in": "r²SCAN+rVV10", "starting_structure": "a calculated one from the Alexandria database"}, "values": {"r²SCAN_gap_without_the_coupling_eV": 2.1, "r²SCAN_gap_with_the_coupling_eV": 2.08, "valence_top_at": "X", "conduction_bottom_at": "L", "valence_spin_splitting_meV": 0, "valence_spin_splitting_coefficient_α_eV_Å": 0, "conduction_spin_splitting_meV": 0, "conduction_spin_splitting_coefficient_α_eV_Å": 0}, "ground_state": {"method": "r²SCAN+rVV10", "program": "dft", "energy_above_hull_meV_per_atom": 12, "magnetic_order": "none"}, "notes_on_the_results": {"notes": ["Without the coupling, neither edge is a threefold level that lies clear of the other bands, so no split-off energy is given."]}, "run_times": {"this_property": ["r²SCAN single point, 2 runs (10 atoms): 3 s (3×3×3 k-mesh) and 6 s (5×5×5 k-mesh) on 4 vCPUs (Intel Xeon).", "r²SCAN single point with band energies, 3 runs (10 atoms, 3×3×3 k-mesh): from 4 s (bands at 7 k-points) to 6 s (bands at 15 k-points) on 4 vCPUs (Intel Xeon), summing to 16 s.", "r²SCAN+SOC single point with band energies (10 atoms, 3×3×3 k-mesh, with a search for the band edges over many further k-points): 5 s on 16 vCPUs (AMD EPYC).", "Together these used 3.0 vCPU-minutes."]}}